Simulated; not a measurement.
{"formula": "MgWO4", "space_group": "P2/c", "property": "the electronic and static permittivities, Born charges and optical vibrations at Γ", "method": {"name": "the dielectric response, starting from the crystal as relaxed in PBE+U (U = 6.2 eV on W)", "program": "our DFT code", "run_in": "PBE+U", "as_run": ["Our DFT code calculated the response to a field and the vibrations at Γ by perturbation theory in PBE+U, for the relaxed crystal."], "by_quantity": ["birefringence: PBE+U, of the electrons alone, at long wavelengths; in size", "refractive index: PBE+U, of the electrons alone, at long wavelengths"], "in_general": "Perturbation theory gives the electronic permittivity and, except in most magnets, the Born charges. Where it can't take the ground state's functional, another stands in. Harmonic vibrations give the ions' part. Against measurements, r²SCAN's electronic permittivity was typically 5% off (HSE06's 2%), at worst 31% high or 66% low, and the top frequency 3%. Across 120 crystals, r²SCAN's static permittivity was typically 4% off below 20, and 21% above. Our DFT code gives the electrons' response and force constants. A repeat uses VASP. Our own scripts take slopes where runs give only forces or Berry phases, impose symmetry and sum rules, find the modes, and apply Gonze and Lee's formulas."}, "notes": ["Our DFT code calculated the response to a field and the vibrations at Γ by perturbation theory in PBE+U, for the relaxed crystal."], "values": {"electronic_permittivity": 4.24, "static_permittivity": 14.7, "refractive_index": 2.06, "birefringence": 0.218, "lowest_optical_vibration_at_Γ_in_cm⁻¹": 96, "highest_vibration_at_Γ_without_the_longitudinal_shift_in_cm⁻¹": 882, "highest_vibration_at_Γ_with_the_longitudinal_shift_in_cm⁻¹": 885}, "structure": {"cell": {"a": 4.739, "b": 5.743, "c": 4.986, "beta": 90.81}, "sites": [["Mg", "2e", 0, 0.1707, 0.25], ["W", "2f", 0.5, 0.6806, 0.25], ["O", "4g", 0.2426, 0.1248, 0.6004], ["O", "4g", 0.2859, 0.3921, 0.0638]], "relaxed_in": "PBE+U (U = 6.2 eV on W)", "starting_structure": "a measured one from the Crystallography Open Database"}, "notes_on_the_results": {"notes": ["Electronic permittivity ε∞, with the ions held: 4.10 along b, and from 3.86 to 4.77 in the plane of a and c, with a mean of 4.24. Well below the gap and above the vibrations, the mean gives a refractive index of 2.060, and the birefringence is 0.218.", "Born charges in e, as means over directions: Mg +2.66 (principal values +2.35, +2.51 and +3.12), W +5.74 (principal values +4.42, +5.49 and +7.32), O1 −2.02 (principal values −3.71, −1.31 and −1.04), O2 −2.19 (principal values −3.65, −1.92 and −0.99).", "Static permittivity, with the ions free and the cell held: 12.1 along b, and from 12.0 to 19.9 in the plane of a and c, with a mean of 14.7. Of the 10.4 that the ions add to the mean, 2.30 comes from the vibration at 235 cm⁻¹ (kinetic energy 74% O and 19% W), 1.38 from that at 284 cm⁻¹ (62% Mg and 29% O) and 1.04 from that at 330 cm⁻¹ (68% Mg and 28% O). The lowest vibration that adds 0.1 or more is at 190 cm⁻¹ (71% O and 23% Mg), and adds 0.53. The polar vibrations' mean frequency, weighted by what each adds and taken over inverse squares, is 285 cm⁻¹.", "Optical vibrations at Γ, without the longitudinal shift, run from 96 to 882 cm⁻¹, and number 33. The lowest one's kinetic energy is 90% W, and the highest one's 96% O. With the field that a long polar wave brings, the highest frequency in any direction is 885 cm⁻¹."]}, "run_times": {"this_calculation": ["Our DFT code, PBE+U DFPT Γ-point phonons, permittivity and Born charges with their ground state (12 atoms, 72 k-points, 288-point k-mesh for the field's response in a reduced basis): 76 s on 16 vCPUs (Intel Xeon)."]}}